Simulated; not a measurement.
{"formula": "BaSr3Cu2Co2O12", "space_group": "Cmm2", "property": "relaxed structure and formation energy", "method": {"name": "r²SCAN+U (U = 2.3 eV on Co)", "program": "dft", "known_error": "On oxides and halides with a U in our tests, it missed measured formation enthalpies by 0.03 eV per atom and volumes by 1% on average. Its competing phases and elements may have used any of our builds. Put on one zero, their energies agreed within 0.13 meV per atom in nine of ten, but about one magnetic run in fifty ended in another state."}, "notes": ["DFT took every step of the relaxation. No distortion of lower symmetry was looked for, except any that an order of spins or orbitals brings, so the crystal may be unstable against one.", "The hull is built from a list of measured and predicted phases of these elements, in the same method. Most of those were relaxed by a learned potential and then loosely by DFT, which in a few left the potential's cell as it was.", "The energies of the metals with a U, and of O₂, F₂ and Cl₂, each have a shift that is fitted to measured formation enthalpies.", "The states at the Fermi level are averaged over about 0.1 eV.", "A label such as Sr1 counts that element's sites, in the structure's order.", "r²SCAN+U can choose the wrong magnetic order, or give one to a crystal that really has none."], "caution": "Some of these results are doubtful; see the notes after them.", "structure": {"cell": {"a": 10.885, "b": 10.906, "c": 7.795}, "sites": [["Ba", "4d", 0.2489, 0, 0.0003], ["Sr", "4d", 0.2466, 0, 0.4918], ["Sr", "4e", 0, 0.2475, 0.003], ["Sr", "4e", 0, 0.2475, 0.493], ["Cu", "2a", 0, 0, 0.2481], ["Cu", "2a", 0, 0, 0.7458], ["Cu", "4c", 0.25, 0.25, 0.248], ["Co", "2b", 0, 0.5, 0.2482], ["Co", "2b", 0, 0.5, 0.7396], ["Co", "4c", 0.25, 0.25, 0.7436], ["O", "2a", 0, 0, 0.4983], ["O", "2a", 0, 0, 0.9964], ["O", "2b", 0, 0.5, 0.0156], ["O", "2b", 0, 0.5, 0.4845], ["O", "4c", 0.25, 0.25, 0.4923], ["O", "4c", 0.25, 0.25, 1.0014], ["O", "8f", 0.1187, 0.3784, 0.742], ["O", "8f", 0.1225, 0.3745, 0.254], ["O", "8f", 0.1225, 0.1269, 0.2542], ["O", "8f", 0.1286, 0.1318, 0.7426]], "relaxed_in": "r²SCAN+U (U = 2.3 eV on Co)", "before_relaxation": {"source": "a calculated one from the Materials Project", "space_group": "Cmm2", "cell": {"a": 11.078, "b": 11.097, "c": 7.851}, "sites": [["Ba", "4d", 0.2483, 0, 0], ["Sr", "4d", 0.2463, 0, 0.4924], ["Sr", "4e", 0, 0.2465, 0.002], ["Sr", "4e", 0, 0.2466, 0.4928], ["Cu", "2a", 0, 0, 0.248], ["Cu", "2a", 0, 0, 0.7458], ["Cu", "4c", 0.25, 0.25, 0.2479], ["Co", "2b", 0, 0.5, 0.249], ["Co", "2b", 0, 0.5, 0.7438], ["Co", "4c", 0.25, 0.25, 0.7436], ["O", "2a", 0, 0, 0.499], ["O", "2a", 0, 0, 0.9954], ["O", "2b", 0, 0.5, 0.0034], ["O", "2b", 0, 0.5, 0.4932], ["O", "4c", 0.25, 0.25, 0.5013], ["O", "4c", 0.25, 0.25, 0.9907], ["O", "8f", 0.1211, 0.3753, 0.7424], ["O", "8f", 0.1217, 0.375, 0.2526], ["O", "8f", 0.1228, 0.1284, 0.2544], ["O", "8f", 0.1263, 0.1302, 0.7415]]}}, "values": {"formation_energy_eV_per_atom": -1.718, "energy_above_hull_meV_per_atom": 130, "band_gap_eV": 0.0, "states_at_fermi_level_per_eV_per_atom": 0.47, "unenhanced_sommerfeld_coefficient_mJ_per_K2_per_mol_of_atoms": 1.11, "density_g_per_cm3": 6.01, "volume_Å3_per_atom": 11.57, "magnetic_order": "antiferromagnetic", "kind_of_order_is_decided_in_this_method": true, "net_moment_μB_per_formula_unit": 0.0, "dimensions_of_bonding": 3, "is_polar": true, "nearest_neighbours_Å": {"Co–O": 1.81, "Cu–O": 1.9, "Sr–O": 2.64, "Ba–O": 2.71}, "neighbours": {"Ba": "12 O at 2.71 to 2.81 Å [BaO₁₂ cuboctahedron]", "Sr1 and Sr2": "12 O at 2.68 to 2.80 Å [SrO₁₂ cuboctahedron]", "Sr3": "12 O at 2.64 to 2.76 Å [SrO₁₂ cuboctahedron]", "Cu1 and Cu3": "6 O at 1.90 to 1.96 Å [CuO₆ octahedron]", "Cu2": "6 O (1 at 1.93, 1 at 1.95 and 4 at 2.01 Å) [CuO₆ octahedron]", "Co1": "6 O (1 at 1.81, 1 at 1.84 and 4 at 1.91 Å) [CoO₆ octahedron]", "Co2 and Co3": "6 O at 1.85 to 2.15 Å [CoO₆ octahedron, uneven bonds]", "O1": "2 Cu at 1.93 and 1.95 Å (180° apart) and 4 Sr (2 at 2.69 and 2 at 2.70 Å)", "O2": "2 Cu at 1.95 and 1.96 Å (180° apart), 2 Sr at 2.70 Å and 2 Ba at 2.71 Å", "O3": "2 Co at 1.81 and 2.15 Å (180° apart), 2 Ba at 2.74 Å and 2 Sr at 2.76 Å", "O4": "2 Co at 1.84 and 1.99 Å (180° apart) and 4 Sr at 2.76 Å", "O5": "1 Cu at 1.90 Å, 1 Co at 1.96 Å (Cu–O–Co 180°) and 4 Sr (2 at 2.72 and 2 at 2.73 Å)", "O6": "1 Cu at 1.92 Å, 1 Co at 2.01 Å (Cu–O–Co 180°), 2 Sr at 2.72 Å and 2 Ba at 2.73 Å", "O7": "2 Co at 1.85 and 2.00 Å (179° apart), 3 Sr (1 at 2.73, 1 at 2.78 and 1 at 2.80 Å) and 1 Ba at 2.81 Å", "O8 and O10": "1 Co at 1.85 to 1.91 Å, 1 Cu at 1.94 to 2.01 Å (Co–O–Cu 177 to 178°), 3 Sr at 2.68 to 2.77 Å and 1 Ba at 2.78 to 2.80 Å", "O9": "2 Cu at 1.92 and 1.93 Å (177° apart), 3 Sr (1 at 2.64, 1 at 2.68 and 1 at 2.71 Å) and 1 Ba at 2.78 Å"}, "shortest_distances_of_other_pairs_Å": {"Sr–Cu": 3.29, "Ba–Cu": 3.33, "Ba–Co": 3.35, "Sr–Co": 3.35, "Sr–Sr": 3.81, "Ba–Sr": 3.82, "Co–Co": 3.83, "Cu–Cu": 3.85, "Cu–Co": 3.85}, "lowest_mixture_of_other_formulas": [{"formula": "SrCu2O4", "space_group": "I4_1/a", "share_of_atoms": 0.35, "formation_energy_eV_per_atom": -1.552, "structure_is_by_analogy": true}, {"formula": "BaCoO3", "space_group": "P6_3/mmc", "share_of_atoms": 0.25, "formation_energy_eV_per_atom": -1.956, "structure_is_from": "the Materials Project"}, {"formula": "SrO2", "space_group": "C2/c", "share_of_atoms": 0.191, "formation_energy_eV_per_atom": -2.196, "structure_is_from": "OQMD"}, {"formula": "Sr6Co5O15", "space_group": "R3", "share_of_atoms": 0.118, "formation_energy_eV_per_atom": -2.112, "structure_is_from": "the Materials Project"}, {"formula": "SrCo3O6", "space_group": "C2", "share_of_atoms": 0.091, "formation_energy_eV_per_atom": -1.619, "structure_is_by_analogy": true}], "energy_above_that_mixture_meV_per_atom": 130}, "notes_on_the_results": {"notes": ["Through its 12 O, Ba shares faces with 6 Sr, 4 Cu and 4 Co, and corners with 4 Ba and 8 Sr. Through its 12 O, Sr1 shares faces with 2 Ba, 4 Sr, 4 Cu and 4 Co, and corners with 12 Sr. Through its 12 O, Sr2 shares faces with 4 Ba, 2 Sr, 4 Cu and 4 Co, and corners with 12 Sr. Through its 12 O, Sr3 shares faces with 6 Sr, 4 Cu and 4 Co, and corners with 8 Ba and 4 Sr. Through its 6 O, Cu1 shares faces with 2 Ba and 6 Sr, and corners with 6 Cu (Cu–O–Cu 177 to 180°). Through their 6 O, Cu2 and Cu3 each share faces with 2 Ba and 6 Sr, and corners with 2 Cu (Cu–O–Cu 177 to 180°) and 4 Co. Through their 6 O, Co1 and Co3 each share faces with 2 Ba and 6 Sr, and corners with 4 Cu and 2 Co (Co–O–Co 179 to 180°). Through its 6 O, Co2 shares faces with 2 Ba and 6 Sr, and corners with 6 Co (Co–O–Co 179 to 180°).", "The formation energy is relative to bcc Ba, fcc Sr (ferromagnetic in r²SCAN, unlike the real metal; the moments lower that metal by about 8 meV per Sr atom), fcc Cu, Co's fitted energy and O₂'s fitted energy.", "The SrO₂ in the mixture lies 9 meV per atom below a measured form, which is in space group I4/mmm (COD 1010114).", "No other structure of this formula was found to lie lower.", "Occupations of the d shells' natural orbitals, out of 1 for each spin, with U = 2.3 eV on Co: Co1, majority 1.00 × 3, 0.89, 0.83 and minority 0.57, 0.52, 0.41, 0.34 × 2; Co2, majority 1.00 × 3, 0.93, 0.78 and minority 0.98, 0.39, 0.36, 0.29, 0.22; Co3, majority 1.00 × 3, 0.92, 0.86 and minority 0.99, 0.45, 0.26, 0.24, 0.23.", "The electrons with a U may settle in several states, and this is the lowest that a search found in this cell.", "The crystal comes out as a metal with its U, which suits insulators: a U favours moments, and an order of charges or orbitals that would open a gap can be missed."]}, "run_times": {"relaxation_and_ground_state": ["The learned potential PET-OMat, first guess at the structure, which DFT may not use (40 atoms): 12 s on 4 vCPUs (AMD EPYC).", "r²SCAN+U single point, 49 runs: from 14 s (40 atoms, 54 k-points, light settings) to 4.9 min (80 atoms, 100 k-points, spin-polarised) on 16 vCPUs, summing to 61 min.", "r²SCAN+U single point, 2 runs (40 atoms, 16 k-points, spin-polarised, light settings): 98 s to 1.7 min each on 4 vCPUs (Intel Xeon).", "r²SCAN+U search for the lowest filling of the orbitals, 3 runs (spin-polarised, light settings): from 31 s (80 atoms, 4 k-points) to 11 min (40 atoms, 8 k-points) on 16 vCPUs, summing to 21 min.", "r²SCAN+U search for the lowest filling of the orbitals (40 atoms, 8 k-points, spin-polarised, light settings): 2.3 min on 4 vCPUs (Intel Xeon).", "r²SCAN+U relaxation, 8 runs (spin-polarised): from 75 s (40 atoms, 32 k-points, 8 steps) to 6.0 min (40 atoms, 96 k-points, 12 steps) on 16 vCPUs, summing to 29 min.", "r²SCAN+U single point, 39 runs (spin-polarised): from 59 s to 12 min (both of those: 40 atoms, 54 k-points, light settings) on 16 vCPUs, summing to 1.9 h.", "r²SCAN+U single point (80 atoms, 100 k-points, spin-polarised): 6.4 min on 32 vCPUs (AMD EPYC).", "r²SCAN+U single point, 2 runs (40 atoms, 16 k-points, spin-polarised, light settings): 4.1 min each on 4 vCPUs (Intel Xeon).", "r²SCAN+U single point with band energies (80 atoms, 100 k-points, bands at 66 k-points, spin-polarised): 5.1 min on 16 vCPUs (AMD EPYC).", "Together these used 66 vCPU-hours."]}}